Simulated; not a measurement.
{"formula": "Sc3MgNi8", "space_group": "R3m", "property": "optical response and colour of a metal", "method": {"name": "r²SCAN", "program": "dft", "known_error": "In our tests on 21 metals, its reflectance near 633 nm missed the measured one by 4 percentage points in the median, but by 19 to 28 in copper, TiN and AuAl₂, and in an earlier test by 38 in VN."}, "notes": ["The spectrum is that of independent particles, without local fields or spin–orbit coupling. The free electrons' damping isn't calculated, but taken as 0.1 eV. The transitions between bands are smeared by 0.1 eV, and their lifetimes, which would smooth peaks and dips, are left out.", "A reflectance is a flat surface's at normal incidence, and the colour is that of its mirror reflection in daylight. They and ε are means over polarisations. The film is free-standing and has that mean ε, and the sunlight is AM1.5G. The sphere is far smaller than the wavelength, and a value for a range is a mean over photon energy.", "The lowest plasmon is taken as the first energy at which ε₁ rises through zero with an ε₂ under 2, or under 5 if that zero is sharp. The strongest peak of energy loss can lie far higher. Over 8 eV ε₁ often grazes zero, so the plasmon can be many eV wide, and another zero could have counted. Its energy hasn't been tested against measurement."], "structure": {"cell": {"a": 4.819, "c": 23.647}, "sites": [["Sc", "3a", 0, 0, 0], ["Sc", "3a", 0, 0, 0.1269], ["Sc", "3a", 0, 0, 0.5066], ["Mg", "3a", 0, 0, 0.6293], ["Ni", "3a", 0, 0, 0.3153], ["Ni", "3a", 0, 0, 0.8155], ["Ni", "9b", 0.1669, 0.8331, 0.3992], ["Ni", "9b", 0.1677, 0.8323, 0.8987]], "relaxed_in": "r²SCAN", "starting_structure": "a calculated one from the Alexandria database"}, "values": {"unscreened_plasma_energy_of_free_electrons_eV": 3.17, "polarisation_of_plasmon_and_onset": "none, as they are those of the mean ε", "lowest_plasmon_eV": 9.9, "interband_onset_eV": null, "reflectance_percent": {"450 nm": 54, "550 nm": 58, "633 nm": 66, "650 nm": 67}, "permittivity_at_633_nm": {"ε1": -11, "ε2": 18}, "interband_ε2": {"0.5 eV": 108, "0.75 eV": 65, "1 eV": 36, "1.25 eV": 38, "1.5 eV": 40, "2 eV": 17, "3 eV": 12, "5 eV": 8.2}, "plasmonic_quality_−ε1/ε2_at_633_nm": 0.59, "colour_CIELAB": {"L*": 81, "a*": 3, "b*": 5, "C*": 5}, "sunlight_absorbed_by_an_opaque_piece_percent": 35, "daylight_through_a_10_nm_film_percent": 26, "width_of_hyperbolic_range_eV": 0.0, "absorption_of_a_small_sphere_in_water_um2_per_um3": {"400 to 700 nm": 18, "700 to 1350 nm": 3.8}, "mean_interband_ε2_from_800_to_2500_nm": 53}, "ground_state": {"method": "r²SCAN", "program": "dft", "energy_above_hull_meV_per_atom": 1, "magnetic_order": "none"}, "notes_on_the_results": {"notes": ["The mean ε₁ first rises through zero at 1.19 eV, but with an ε₂ of 37 that is too damped to count as a plasmon. The lowest zero that is sharp, or has little loss, is the plasmon at 9.90 eV.", "The mean ε₂ of the transitions between bands is already over 1 at 0.3 eV, the lowest energy that is looked at, so no onset is given. A clear window, in which it stays under 1 just above the plasmon, is looked for only where the plasmon lies under 5 eV.", "At 633 nm, depending on the polarisation, it reflects 65% across c and 68% along c, a contrast of 3 points.", "The absorption of a small sphere of it in water has no strong, clear peak between 0.5 and 5 eV, but rises to 65 μm² per μm³ by 5 eV. The sphere's plasmon needs ε₁ near −3.5 and a small ε₂."]}, "run_times": {"this_property": ["r²SCAN single point with independent-particle optics (12 atoms, 392 k-points, 200 bands, k·p interpolation between the k-points): 2.6 min on 4 vCPUs (AMD EPYC)."]}}